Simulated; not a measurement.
{"formula": "Nb5Ge3", "space_group": "I4/mcm", "property": "relaxed structure and ground state", "method": {"name": "vdW-DF2", "program": "VASP 6.6.1", "in_general": "The crystal is relaxed with density functional theory in VASP, a plane-wave PAW code, using vdW-DF2, a nonlocal van der Waals functional, with spin. DFT starts from a learned potential's guess (PET-MAD or PET-OMat) where that lies near the starting structure, and from the starting structure too where the guess goes far. A few collinear magnetic orders are tried wherever a moment survives, and the relaxation keeps the starting symmetry unless such an order lowers it. All this is at 0 K, for perfectly ordered crystals, without zero-point energy, spin–orbit coupling or a Hubbard U. VASP gives the energies, forces and stresses, and our own optimiser moves the atoms and the cell, with the stress corrected for the finite cutoff."}, "values": {"volume_Å3_per_atom": 17.98, "density_g_per_cm3": 7.88, "formation_energy_eV_per_atom": -0.243, "band_gap_eV": 0.0, "magnetic_order": "none"}, "structure": {"cell": {"a": 10.419, "c": 5.3}, "sites": [["Nb", "4b", 0, 0.5, 0.25], ["Nb", "16k", 0.0751, 0.2235, 0], ["Ge", "4a", 0, 0, 0.25], ["Ge", "8h", 0.1659, 0.6659, 0]], "relaxed_in": "vdW-DF2", "starting_structure": "a calculated one from the Materials Project", "before_relaxation": {"space_group": "I4/mcm", "cell": {"a": 10.213, "c": 5.162}, "sites": [["Nb", "4b", 0, 0.5, 0.25], ["Nb", "16k", 0.0757, 0.2223, 0], ["Ge", "4a", 0, 0, 0.25], ["Ge", "8h", 0.1652, 0.6652, 0]]}}, "notes_on_the_results": {"notes": ["Relaxed Nb₅Ge₃: space group I4/mcm, 16 atoms in the primitive cell, 17.98 Å³ per atom, 7.88 g/cm³", "Neighbours: Nb1 has 10 Nb (2 at 2.65 and 8 at 3.27 Å) and 4 Ge at 2.78 Å. Nb2 has 6 Ge at 2.76 to 3.04 Å and 9 Nb at 2.97 to 3.47 Å. Ge1 has 2 Ge at 2.65 Å and 8 Nb at 2.79 Å. Ge2 has 10 Nb at 2.76 to 3.04 Å.", "Formation energy: −0.243 eV per atom, from bcc Nb (space group Im-3m) and Ge (space group Fd-3m).", "Magnetism: no moments. No lower state came from starting with parallel spins.", "Band gap (vdW-DF2): none, so it is a metal. The density of states at the Fermi level, averaged over about 0.1 eV, is 0.55 per eV per atom."]}, "run_times": {"this_calculation": ["VASP, vdW-DF2 single point, 4 runs (16 atoms): from 55 s (24 k-points, spin-polarised, light settings) to 3.1 min (160 k-points) on 32 vCPUs (AMD EPYC), summing to 9.3 min.", "The learned potential PET-OMat, finite-difference Hessian to precondition DFT's relaxation, 2 runs (16 atoms): 7 to 10 s each on 4 vCPUs (AMD EPYC).", "VASP, vdW-DF2 relaxation, 2 runs (16 atoms): 4.6 min (81 k-points, 4 steps) and 8.8 min (160 k-points, 3 steps) on 32 vCPUs (AMD EPYC).", "VASP, vdW-DF2 single point with band energies (16 atoms, 160 k-points, bands at 50 k-points): 6.0 min on 32 vCPUs (AMD EPYC).", "Together these used 15 vCPU-hours."]}}